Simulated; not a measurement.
{"material": "amorphous SiO₂/largely crystalline HfO₂ with an oxide layer of Mo, at 3.6×10¹⁴ cations/cm²", "family": "thinner and thicker dipole layers between amorphous silica and largely crystalline hafnia", "design": {"dopant": "Mo", "codopant": null, "share": 50, "cations": 4}, "added_cations_1e14_per_cm2": {"Mo": 3.63}, "method": "Learned potentials made this structure. NEP89 quenched the two films, and PET-MAD relaxed them, and then, with every mass set to 25 u, melted the middle of the stack at 5000 K, held it at 3200 K for 4.5 ps, cooled it to 1400 K in 9 ps and then to 100 K, and relaxed it. r²SCAN at 500 eV (PAW, Γ point, dipole correction) then relaxed it for up to 12 steps, towards 0.12 eV/Å. Atoms tagged 0 stayed where the potentials put them, and those tagged 2 moved as one body. The undoped stacks' and crystalline oxides' values were calculated beforehand in the DFT code, with the same PAW files. A threshold shift is the vacuum step of a blank, which is the same stack with a layer of HfO₂, less this stack's. The blank's layer has as many cations as this one. What HSE06 adds to the blank is taken from a blank with eight. No cell was tested for whether bonds still join the silica to the hafnia.", "check_against_measurements": "At this dose the method failed its check. With La, Al and Y, mean shifts from the blank were 0.165 V off, where predicting no shift gives 0.166, though the three came out in the measured order. From the stack with no layer, which wasn't the check's zero, they were 0.05 V off. The measured values were interpolated or scaled from other doses, and the other elements and quantities are unchecked at this one. No measured shift was compared for Mo.", "limits": "There is no silicon channel, gate metal or fixed charge, and the layer was put at the interface by hand. The potentials have no explicit long-range electrostatics. PET-MAD's energies favour large dipoles more than r²SCAN's do, so it probably exaggerates differences between layers. The slab's free faces can set its gap. The melt's height is fixed by an assumed volume for each oxide, which the added thickness mostly repeats.", "note": "This is one small glass. Its step scatters from glass to glass by 0.6 to 1.2 V, depending on the layer, so only the mean of many is a prediction. A state's shares are as the DFT code divides it among the atoms, and another division would give other shares.", "zero_of_the_shifts": "The blank only adds HfO₂ to HfO₂, which should shift nothing, yet its vacuum step lies 0.21 ± 0.05 V from that of the stack with no layer, for an unknown cause. So the zero of these shifts is unsure by about that much, and those from the blank were mostly more negative than the measured ones. This layer's mean shift is negative from the blank and positive from the stack with no layer, so the calculation doesn't show which way it moves a threshold.", "r2SCAN": {"vacuum_step_hafnia_less_silica_eV": -1.526, "slab_gap_eV": 2.79, "highest_filled_state_shares": {"Si": 0.0, "O": 0.95, "Hf": 0.05, "Mo": 0.0}, "lowest_empty_state_shares": {"Si": 0.02, "O": 0.36, "Hf": 0.01, "Mo": 0.61}, "threshold_shift_V": 0.924, "largest_force_left_eV_per_angstrom": 0.109, "dopants": {"Mo": {"effective_coordination_number": 4.0, "oxygen_bond_angstrom": 1.784, "share_of_its_oxygens_on_Si": 0.12, "share_of_its_oxygens_on_Hf": 0.56}}, "Si_O_Si_bridges": 47, "oxygens_on_one_Si": 2, "O_O_bonds": 0}, "structure_from_the_learned_potentials": {"cell_angstrom": [10.5, 10.5, 29.0], "elements": "Si Si O O O O O Si O O Si O O O Si O O O Si O O Si Si O O O O Si O O O O Si O Si O Si O Si O O O O O Si O Si Si Si O O Si Si O O O O O O Si O O O O O Si O Si Si O Si O O O O Hf O Hf Hf Hf O O O O O O Hf Hf Hf O O O Hf Hf Hf O O O O O Hf O O O O Hf Hf O O Hf O Hf O O O Hf Hf O O O Hf Hf O O Hf O Hf Hf O Hf O Hf O O O O O O O O O O O O Mo O O O O O O Mo Mo O O Mo O O O O", "tags": "0001110101000000110010010001101100011110110111111000000001011011000101102221221221121121121221121121222211112222121212121211112221221111111122221111111111111111", "positions_angstrom": [[7.484, 8.54, 6.371], [7.099, 0.85, 6.359], [1.597, 6.34, 6.028], [5.648, 0.783, 12.001], [5.452, 4.627, 12.324], [8.658, 9.088, 11.997], [4.735, 9.194, 9.037], [1.984, 9.313, 11.796], [6.748, 2.186, 5.493], [0.528, 10.063, 11.625], [2.865, 2.581, 6.496], [6.34, 3.605, 7.603], [8.898, 7.745, 6.417], [1.711, 3.65, 6.059], [1.023, 4.974, 6.67], [5.766, 0.5, 7.259], [2.85, 5.255, 12.486], [8.078, 4.908, 12.241], [5.43, 6.338, 6.134], [4.28, 2.982, 5.856], [6.877, 2.811, 10.999], [6.027, 9.98, 8.509], [9.657, 0.68, 8.189], [8.506, 0.965, 11.411], [5.428, 6.012, 7.749], [2.886, 7.628, 7.985], [1.308, 4.886, 8.272], [3.939, 4.134, 11.987], [1.355, 6.3, 10.568], [9.919, 5.189, 6.478], [6.678, 0.371, 9.687], [4.865, 0.553, 14.553], [6.574, 5.019, 8.386], [10.076, 2.051, 8.984], [5.82, 3.424, 6.062], [1.57, 2.968, 10.174], [6.927, 1.204, 11.056], [3.719, 2.608, 12.596], [1.617, 6.29, 12.176], [6.456, 7.503, 5.705], [3.682, 1.332, 10.34], [9.89, 4.598, 9.827], [7.07, 8.876, 7.919], [1.873, 7.872, 12.634], [6.782, 4.363, 11.414], [6.559, 5.081, 9.981], [9.173, 6.103, 12.422], [4.045, 1.118, 11.937], [9.479, 10.186, 11.087], [3.097, 2.569, 8.095], [2.08, 8.963, 5.899], [1.762, 10.338, 6.73], [2.645, 7.499, 6.381], [8.332, 1.097, 7.379], [2.472, 10.2, 8.173], [7.482, 9.965, 5.559], [10.321, 6.966, 8.429], [2.52, 8.813, 10.361], [4.007, 6.961, 5.691], [10.397, 6.188, 9.868], [3.059, 10.391, 12.411], [2.395, 1.121, 5.975], [9.532, 10.106, 9.436], [3.904, 3.948, 10.35], [0.201, 0.15, 7.059], [9.241, 6.435, 7.308], [7.943, 5.784, 7.999], [0.406, 3.511, 9.212], [3.154, 8.936, 8.907], [9.331, 6.804, 10.947], [3.1, 2.697, 9.696], [5.884, 4.93, 5.407], [5.586, 4.13, 21.577], [5.588, 7.63, 21.57], [8.114, 0.636, 21.771], [0.144, 7.609, 19.49], [8.111, 7.635, 21.768], [4.329, 0.63, 23.154], [5.606, 0.58, 19.409], [9.579, 4.132, 23.166], [2.859, 7.627, 21.761], [6.534, 9.014, 13.745], [4.181, 7.534, 17.611], [0.339, 0.643, 21.573], [3.904, 4.214, 17.965], [1.447, 5.835, 19.911], [4.331, 4.128, 23.16], [7.83, 2.63, 17.916], [2.768, 9.4, 18.198], [5.619, 2.382, 23.534], [6.663, 4.349, 17.978], [0.335, 4.13, 21.583], [9.58, 7.633, 23.155], [8.05, 5.925, 18.415], [10.492, 4.074, 19.453], [3.18, 2.376, 23.589], [1.495, 9.401, 19.906], [9.442, 2.205, 19.235], [0.371, 9.385, 23.517], [3.24, 2.244, 16.203], [1.748, 9.381, 22.05], [0.337, 7.629, 21.572], [2.863, 0.633, 21.764], [3.181, 9.378, 23.575], [9.44, 5.858, 19.875], [0.181, 0.574, 19.402], [5.304, 4.144, 19.441], [2.725, 9.115, 15.994], [8.43, 5.888, 23.588], [9.583, 0.634, 23.158], [5.59, 0.64, 21.575], [1.744, 2.38, 22.063], [1.653, 7.671, 18.116], [5.619, 9.381, 23.522], [4.244, 2.195, 19.39], [6.996, 5.883, 22.059], [2.648, 2.58, 18.186], [8.111, 4.133, 21.78], [4.187, 5.987, 19.666], [3.181, 5.883, 23.586], [5.413, 7.64, 19.448], [6.998, 9.385, 22.058], [1.414, 2.42, 19.916], [9.335, 7.476, 17.929], [8.158, 9.217, 18.134], [6.717, 2.447, 19.821], [4.328, 7.628, 23.149], [1.743, 5.877, 22.062], [8.432, 9.384, 23.586], [2.673, 5.826, 18.258], [0.37, 5.885, 23.534], [6.995, 2.384, 22.065], [7.202, 0.571, 18.091], [1.805, 0.672, 18.071], [6.768, 9.322, 19.896], [4.238, 9.364, 19.586], [6.708, 5.915, 19.968], [6.173, 2.285, 16.414], [9.457, 9.374, 19.703], [1.38, 4.171, 17.978], [8.432, 2.383, 23.593], [5.619, 5.882, 23.526], [0.371, 2.38, 23.537], [2.86, 4.129, 21.777], [4.752, 1.305, 16.057], [0.721, 0.715, 15.286], [9.134, 4.287, 17.887], [8.633, 7.088, 13.619], [4.557, 0.135, 17.498], [8.888, 0.223, 13.978], [2.551, 6.086, 16.046], [9.602, 0.527, 15.684], [3.546, 7.536, 15.836], [0.22, 5.724, 12.849], [8.909, 2.091, 16.18], [8.182, 8.913, 13.84], [8.496, 9.179, 15.751], [4.627, 7.39, 14.555], [9.799, 10.43, 17.502], [6.816, 7.604, 17.964]]}, "structure_after_r2SCAN": {"cell_angstrom": [10.5, 10.5, 29.0], "elements": "Si Si O O O O O Si O O Si O O O Si O O O Si O O Si Si O O O O Si O O O O Si O Si O Si O Si O O O O O Si O Si Si Si O O Si Si O O O O O O Si O O O O O Si O Si Si O Si O O O O Hf O Hf Hf Hf O O O O O O Hf Hf Hf O O O Hf Hf Hf O O O O O Hf O O O O Hf Hf O O Hf O Hf O O O Hf Hf O O O Hf Hf O O Hf O Hf Hf O Hf O Hf O O O O O O O O O O O O Mo O O O O O O Mo Mo O O Mo O O O O", "tags": "0001110101000000110010010001101100011110110111111000000001011011000101102221221221121121121221121121222211112222121212121211112221221111111122221111111111111111", "positions_angstrom": [[7.484, 8.54, 6.371], [7.099, 0.85, 6.359], [1.597, 6.34, 6.028], [5.633, 0.734, 11.975], [5.479, 4.559, 12.331], [8.558, 8.989, 11.884], [4.735, 9.194, 9.037], [1.955, 9.255, 11.783], [6.748, 2.186, 5.493], [0.475, 9.953, 11.63], [2.865, 2.581, 6.496], [6.34, 3.605, 7.603], [8.898, 7.745, 6.417], [1.711, 3.65, 6.059], [1.023, 4.974, 6.67], [5.766, 0.5, 7.259], [2.874, 5.205, 12.466], [8.118, 4.798, 12.194], [5.43, 6.338, 6.134], [4.28, 2.982, 5.856], [6.867, 2.762, 10.958], [6.027, 9.98, 8.509], [9.657, 0.68, 8.189], [8.489, 0.908, 11.435], [5.428, 6.012, 7.749], [2.886, 7.628, 7.985], [1.308, 4.886, 8.272], [3.964, 4.082, 11.982], [1.381, 6.254, 10.542], [9.919, 5.189, 6.478], [6.696, 0.351, 9.677], [4.77, 0.331, 14.392], [6.574, 5.019, 8.386], [10.076, 2.051, 8.984], [5.82, 3.424, 6.062], [1.58, 2.966, 10.175], [6.918, 1.163, 11.052], [3.724, 2.559, 12.591], [1.638, 6.226, 12.146], [6.456, 7.503, 5.705], [3.667, 1.298, 10.331], [9.895, 4.576, 9.81], [7.07, 8.876, 7.919], [1.87, 7.808, 12.617], [6.79, 4.304, 11.391], [6.56, 5.058, 9.981], [9.208, 5.991, 12.374], [4.027, 1.065, 11.926], [9.439, 10.122, 11.072], [3.097, 2.569, 8.095], [2.08, 8.963, 5.899], [1.762, 10.338, 6.73], [2.645, 7.499, 6.381], [8.332, 1.097, 7.379], [2.472, 10.2, 8.173], [7.482, 9.965, 5.559], [10.321, 6.966, 8.429], [2.502, 8.782, 10.348], [4.007, 6.961, 5.691], [10.424, 6.155, 9.842], [3.008, 10.358, 12.383], [2.395, 1.121, 5.975], [9.521, 10.098, 9.424], [3.933, 3.906, 10.347], [0.201, 0.15, 7.059], [9.241, 6.435, 7.308], [7.943, 5.784, 7.999], [0.42, 3.498, 9.203], [3.154, 8.936, 8.907], [9.364, 6.752, 10.938], [3.105, 2.672, 9.695], [5.884, 4.93, 5.407], [5.453, 3.837, 21.414], [5.455, 7.337, 21.408], [7.981, 0.343, 21.608], [0.03, 7.33, 19.324], [7.978, 7.342, 21.605], [4.196, 0.337, 22.991], [5.495, 0.291, 19.25], [9.446, 3.839, 23.003], [2.726, 7.334, 21.598], [6.453, 8.821, 13.621], [4.098, 7.281, 17.435], [0.206, 0.35, 21.41], [3.788, 3.924, 17.811], [1.33, 5.539, 19.741], [4.198, 3.835, 22.997], [7.711, 2.355, 17.758], [2.661, 9.112, 18.037], [5.486, 2.089, 23.371], [6.547, 4.073, 17.823], [0.202, 3.837, 21.42], [9.447, 7.34, 22.992], [7.943, 5.647, 18.246], [10.375, 3.791, 19.286], [3.047, 2.083, 23.426], [1.376, 9.106, 19.741], [9.333, 1.919, 19.076], [0.238, 9.092, 23.354], [3.128, 1.962, 16.056], [1.615, 9.088, 21.887], [0.204, 7.336, 21.41], [2.73, 0.34, 21.601], [3.048, 9.085, 23.412], [9.321, 5.582, 19.707], [0.078, 0.294, 19.251], [5.193, 3.863, 19.275], [2.592, 8.842, 15.851], [8.297, 5.595, 23.425], [9.45, 0.341, 22.995], [5.457, 0.347, 21.412], [1.611, 2.087, 21.9], [1.553, 7.381, 17.958], [5.486, 9.088, 23.359], [4.133, 1.895, 19.214], [6.863, 5.59, 21.897], [2.534, 2.296, 18.026], [7.978, 3.84, 21.617], [4.068, 5.712, 19.483], [3.048, 5.59, 23.423], [5.303, 7.355, 19.288], [6.865, 9.092, 21.895], [1.297, 2.141, 19.756], [9.234, 7.209, 17.762], [8.053, 8.944, 17.99], [6.596, 2.164, 19.661], [4.195, 7.334, 22.987], [1.61, 5.584, 21.899], [8.299, 9.09, 23.423], [2.553, 5.531, 18.079], [0.237, 5.592, 23.371], [6.862, 2.091, 21.902], [7.102, 0.289, 17.949], [1.716, 0.384, 17.933], [6.652, 9.036, 19.737], [4.123, 9.076, 19.43], [6.592, 5.628, 19.801], [6.051, 2.02, 16.295], [9.339, 9.091, 19.558], [1.261, 3.881, 17.808], [8.299, 2.09, 23.431], [5.486, 5.588, 23.363], [0.238, 2.087, 23.374], [2.727, 3.836, 21.614], [4.641, 1.034, 15.916], [0.688, 0.561, 15.249], [9.02, 4.002, 17.739], [8.632, 6.958, 13.563], [4.473, -0.171, 17.323], [8.954, 0.001, 13.85], [2.459, 5.799, 15.883], [9.564, 0.311, 15.58], [3.432, 7.271, 15.688], [0.25, 5.629, 12.811], [8.806, 1.847, 16.045], [8.106, 8.748, 13.721], [8.4, 9.009, 15.616], [4.505, 7.153, 14.397], [9.726, 10.156, 17.374], [6.712, 7.334, 17.811]]}, "run_times": ["melt and quench of 2 cells with the learned potential PET-MAD, 64 runs (160 atoms): 2,015 to 5,347 s each on 4 vCPUs (AMD EPYC, Intel Xeon).", "r²SCAN relaxation, 128 runs (160 atoms): 120 to 696 s each on 16 vCPUs (AMD EPYC, Intel Xeon).", "HSE06 single point, 4 runs (160 atoms): 704 to 788 s each on 16 vCPUs (AMD EPYC, Intel Xeon)."]}